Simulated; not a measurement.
{"film": "amorphous InGaZnO₄ of low density (5.53 g/cm³)", "defect": "an oxygen vacancy", "method": "Plane-wave PAW DFT in VASP 6.6.1, with the potentials In_d, Ga_d_GW, Zn, O and H, at 450 eV, in a periodic amorphous cell of about 72 metal atoms, made self-consistent at the one k-point (¼, ¼, ¼). Each run begins with a rough one in PBEsol, which in a charged cell gives a BRMIX warning, as it starts from neutral atoms. Every run is a single point at a structure that r²SCAN relaxed in our DFT code, in a cell that a learned potential had quenched. A defect's structure is a minimum from a search about one site. It needn't be the lowest there, nor its charge the stable one. The cell has one defect for about 100 O, and a uniform background cancels any charge. Its O are matched to the perfect film's by the least movement, which also names any vacant site, and a distance from the defect is from the nearest of that site and its H. r²SCAN and LAK are meta-GGAs, and HSE06 is a screened hybrid. A shift is a core electron's binding energy, as XPS sees it, less its element's mean in the perfect cell. An initial-state shift has no hole, and is that of the depth of r²SCAN's 1s level, for the metals too. A shift with the hole comes from the cost in total energy of taking an electron from one atom's O 1s, In 3d, Ga 2p or Zn 2p shell and out of the cell, while the valence electrons relax, without spin, and the atoms and the other core electrons are held. That cost less the 1s level's depth is set against its mean over eight O, or two atoms of that metal, drawn at random from the perfect cell, and the difference is added to the initial-state shift. A defect's cell is aligned with the perfect one on the levels of the half of the atoms that lie furthest from the defect. The atoms described are any hydroxyl's O, the nearest metal to any H on metal and, where electrons are trapped, the nearby metal or pair of metals whose spheres gain most s electrons in r²SCAN. Beside an H, those must also match the metals that hold the electrons in our DFT code. If that leaves no O or no metal, the most changed one is added, which is that within 4 Å whose 1s level the defect moves most, up or down. In, Ga and Zn count as bonded to O within 2.65, 2.35 and 2.5 Å, and to H within 2.45, 2.2 and 2.25, and H to O within 1.3.", "film's_making": "The film is modelled by 8 cubic, periodic and stoichiometric cells of 168 atoms, with no surface and no hydrogen of their own. A learned potential cooled each from a melt, at 10 K/ps from 1,900 to 700 K, in a swollen box that it then released, which left it less dense, with wider voids. r²SCAN relaxed the cells to zero pressure, though a cube keeps a shear stress of about 1 GPa, and aged them: it put a vacancy (neutral, and +2) or a proton at each O, or a hydride beside each metal atom, relaxed, undid that and relaxed again, and kept any form that was over 0.04 eV lower with no O–O or metal–metal bond. A wider search can still find lower ones. A sputtered or ALD film isn't made so, and its structure may differ.", "known_errors": "An initial-state shift can have the wrong sign beside a defect: in our first 450 or so defects, r²SCAN's hole added 0.4 to 1.0 eV at a hydroxyl, and took 0.3 to 1.0 eV from a metal with trapped electrons, 0.2 ± 0.1 from a hydride's metal and 0.1 ± 0.2 from an O beside a vacancy. Beside a charged defect that was alone, with no free carriers, the shifts would be roughly 0.2 eV higher for each positive charge and lower for each negative one, which can be 100% of them, and that isn't added. The few drawn atoms leave the zero of the shifts with a hole unsure by about 0.04 eV, or 8% of a shift of 0.5 eV. In five defects' cells, a cutoff of 600 eV or four k-points moved r²SCAN's shifts by at most 0.01 eV, or 2% of their mean size. Between gases, such shifts were within about 5% of those of PySCF with all electrons, though each metal had only two or three gases. No larger cell was tried, and no second code has repeated a film.", "lab_check": "Against hydroxyls' measured O 1s shifts in eight crystalline hydroxides and oxyhydroxides, r²SCAN's were 14% (0.16 eV) off on average, mostly too small, which passes our bar of 25%. LAK's and HSE06's were 12% off. In amorphous InGaZnO₄, ZnGa₂O₄ and ZnAl₂O₄, seven separations of O 1s from a metal's line, less the same in that metal's own oxide, were 92% (0.23 eV) off in r²SCAN, which misses that bar, though the sources themselves scatter by 0.1 to 0.3 eV. The shifts of metal–metal bonds in GaSe and InSe had the right sign and were 33% too small, but are too few for a test. No shift at a vacancy or a hydride was checked.", "series": "XPS shifts: oxygen vacancies in amorphous InGaZnO₄ of low density (5.53 g/cm³)", "cell": {"name": "cell 2, site 116", "atoms_with_no_defect": "In24 Ga24 Zn24 O96", "side_Å": 12.94, "film's_density_g/cm³": 5.53}, "charge": "+2", "metals_about_the_vacant_site_in_the_perfect_film": "In2GaZn", "atoms_within_4_Å_of_the_defect_or_described_below,_by_their_numbers_in_this_cell,_xyz_in_Å": "the vacant site: 0.00 0.00 0.00; Ga 27: 0.25 0.38 2.18; In 19: 0.95 1.97 -0.76; O 113: 0.59 1.98 1.42; In 10: 2.15 -1.51 0.20; O 121: 2.58 0.58 -0.45; O 107: 1.51 -0.86 2.07; O 88: -1.62 -2.37 1.15; O 112: 2.07 -1.57 -1.88; O 143: 0.21 1.57 -2.79; O 80: -1.17 0.08 3.19; O 159: 1.02 -3.27 0.43; O 103: -0.74 3.37 -0.72; O 82: -2.31 -2.17 -1.74; Zn 64: -2.77 -0.47 -2.36; O 147: -2.72 1.47 -2.08; Zn 54: -2.74 -1.22 2.25; Zn 69: -0.90 3.58 1.21; Ga 33: -0.34 -3.51 1.73", "about_this_form": ["The film doesn't go back once this defect is undone, so its changes include a lasting rearrangement."], "atoms": [{"line": "O 1s of atom 113", "is": "the most changed O within 4 Å", "neighbours_(and_how_many_O_each_metal_has)": "Ga at 1.80 Å (3 O), Zn at 2.20 Å (5 O), In at 2.22 Å (5 O), In at 2.40 Å (6 O)", "from_the_defect_Å": 2.51, "in_the_perfect_film": "Ga at 1.84 Å (4 O), In at 2.16 Å (6 O), Zn at 2.19 Å (5 O), In at 2.32 Å (6 O)", "moved_from_there_Å": 0.21, "initial-state_shift_in_r²SCAN_eV": 0.85, "of_which_the_change_from_the_perfect_film_eV": 0.86, "shift_with_the_hole_eV": {"r²SCAN": 0.62, "LAK": 0.63, "HSE06": 0.69}}, {"line": "Ga 2p of atom 27", "is": "the most changed metal within 4 Å", "neighbours": "O at 1.77, 1.77 and 1.80 Å; nearest metal In at 3.17 Å", "from_the_defect_Å": 2.23, "in_the_perfect_film": "O at 1.83, 1.84, 1.84 and 1.90 Å; nearest metal In at 3.04 Å", "moved_from_there_Å": 0.32, "initial-state_shift_in_r²SCAN_eV": 0.97, "of_which_the_change_from_the_perfect_film_eV": 1.02, "shift_with_the_hole_eV": {"r²SCAN": 0.94, "LAK": 0.91, "HSE06": 1.04}}], "other_atoms_within_4_Å": {"columns": "the atom (and its neighbours), its distance from the defect in Å, its initial-state shift in r²SCAN, and the change in that from the perfect film, in eV", "rows": ["In 19 (5 O, was 6 O) 2.32 0.69 0.49", "In 10 (5 O, was 6 O) 2.64 -0.07 0.15", "O 121 (In3Ga) 2.68 0.28 0.35", "O 107 (InGaZn) 2.70 0.48 0.69", "O 88 (InGaZn, was InGaZn2) 3.09 -0.58 -0.78", "O 112 (In2Ga) 3.20 -0.12 -0.01", "O 143 (InGaZn2) 3.21 0.33 0.28", "O 80 (InGa2Zn) 3.40 0.44 0.26", "O 159 (InGa2) 3.45 0.07 -0.30", "O 103 (InGaZn) 3.52 0.00 0.25", "O 82 (InZn2) 3.62 -0.27 -0.32", "Zn 64 (4 O, was 3 O) 3.67 0.17 -0.88", "O 147 (GaZn2, was Ga2Zn) 3.73 -0.38 0.40", "Zn 54 (5 O) 3.75 -0.85 -0.30", "Zn 69 (5 O) 3.88 -0.27 0.19", "Ga 33 (4 O) 3.93 -0.30 -0.46"]}, "initial-state_shifts_in_r²SCAN_of_the_cell's_95_O": {"mean_change_from_the_perfect_film_of_the_11_within_4_Å_eV": 0.15, "greatest_eV": {"here": 0.85, "at_the_same_sites_in_the_perfect_film": 0.8}, "number_over_+0.8_eV": {"here": 2, "at_the_same_sites_in_the_perfect_film": 1}}, "rough_addition_to_the_shifts_beside_the_defect_if_it_were_alone,_with_no_background_or_free_carriers,_as_a_point_charge_in_the_film's_calculated_static_permittivity_eV": 0.47, "mean_seconds_for_one_hole_on_16_vCPUs,_with_the_last_two_starting_from_r²SCAN's_orbitals": {"the start in PBEsol": 248, "r²SCAN": 382, "LAK": 426, "HSE06": 2459}, "run_times": ["r²SCAN ground state, with core levels and field gradients, in VASP, 2 runs (167 to 168 atoms): 890 to 1,280 s each on 16 vCPUs (Intel Xeon).", "single points with a core hole in r²SCAN, then LAK, then HSE06, in VASP, 2 runs (167 atoms): 2,657 to 4,377 s each on 16 vCPUs (Intel Xeon).", "LAK ground state, with core levels and field gradients, in VASP (167 atoms): 753 s on 16 vCPUs (Intel Xeon).", "HSE06 ground state, with core levels and field gradients, in VASP (167 atoms): 3,754 s on 16 vCPUs (AMD EPYC)."]}